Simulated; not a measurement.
{"formula": "Bi2Cu2O2TeS", "space_group": "P4mm", "property": "infrared spectrum", "method": {"name": "r²SCAN, from the harmonic vibrations at Γ and the Born charges", "program": "dft", "known_error": "In our tests of r²SCAN on 200 measured infrared and Raman lines of 41 crystals, half of the frequencies were within 1.6% and nine in ten within 7%, soft ones worst, but no intensity was compared with a measurement."}, "notes": ["By symmetry, the optical modes are 2B1, seen in Raman spectra alone; and 5A1 + 7E, seen in both Raman and infrared spectra.", "Only a few kinds of bond are examined in naming a mode's motion, so it may also stretch others.", "The lines are at their harmonic, transverse frequencies. Stability away from Γ wasn't calculated. Intensities are areas, averaged over directions and for a mole of the formula as it's written. A relative one has the largest as 100, and is null where symmetry forbids the line. Brackets give the direction of the field that is absorbed. Only the main shares of the kinetic energy are given.", "r²SCAN can greatly overstate the polar distortion of a salt of Pb or Bi, and the frequencies and the static permittivity may then be well off.", "The remaining notes are on the crystal's structure and ground state.", "r²SCAN binds monovalent Cu in oxides too weakly against divalent Cu and the metal, by about 0.1 eV for each Cu atom in our test against measurement. So it makes Cu₂O unstable against CuO and Cu, though the real one is stable.", "The ground state's two gaps alone don't show whether spin–orbit coupling has inverted the bands.", "r²SCAN puts Cu's and Ag's filled d levels too high, so such a compound's gap is typically 0.6 to 1.1 eV too narrow, and can close.", "With spin–orbit coupling a gap in r²SCAN is usually too narrow, unless the bands are inverted, so it needn't be nearer the real one than the gap without."], "caution": "Some of these results are doubtful; see the notes after them.", "structure": {"cell": {"a": 3.95, "c": 9.153}, "sites": [["Bi", "1a", 0, 0, 0], ["Bi", "1b", 0.5, 0.5, 0.2714], ["Cu", "2c", 0.5, 0, 0.6741], ["O", "2c", 0.5, 0, 0.1291], ["Te", "1a", 0, 0, 0.4708], ["S", "1b", 0.5, 0.5, 0.8112]], "relaxed_in": "r²SCAN", "starting_structure": "a calculated one from the Open Quantum Materials Database"}, "values": {"infrared_active_lines": 12, "strongest_line_cm-1": null}, "ground_state": {"method": "r²SCAN", "program": "dft", "energy_above_hull_meV_per_atom": 20, "magnetic_order": "none"}, "notes_on_the_results": {"notes": ["In r²SCAN the gap is only 0.28 eV, under the 0.3 eV that we ask of an infrared spectrum. So the spectrum's numbers are only as calculated, and none but the number of lines counts as a value.", "The Born charges, as means over directions and each element's atoms, are 6.19 for Bi, 1.01 for Cu, −4.24 for O, −2.90 for Te and −3.04 for S.", "Spin–orbit coupling more than halves the gap in r²SCAN, so these values, which leave it out, may be far off."]}, "run_times": {"this_property": ["r²SCAN DFPT Γ-point phonons, permittivity and Born charges with their ground state (8 atoms, 256 k-points, further k-points of its own for the field's response): 71 s on 16 vCPUs (AMD EPYC).", "r²SCAN DFPT Γ-point phonons with their ground state (8 atoms, 1,024 k-points): 97 s on 16 vCPUs (AMD EPYC).", "Together these used 45 vCPU-minutes."]}}